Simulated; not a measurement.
{"reaction": "[Ti(H₂O)₆]³⁺ + C₆H₅O₇³⁻ ⇌ [Ti(C₆H₆O₇)(OH)(H₂O)₂] + 3 H₂O", "what": "Binding of C₆H₅O₇³⁻, to give Ti(III) with 1 × citrate, at a net charge of 0", "ligand": {"name": "citrate", "as_a_neutral_molecule": "C₆H₈O₇", "SMILES_without_its_movable_protons,_and_with_its_donors_numbered": "[O-:1]C(CC([O-:4])=[O:5])(CC([O-:6])=[O:7])C([O-:2])=[O:3]"}, "about": "An equilibrium in water at 25 °C and infinite dilution, of the sort that decides what wet etches, cleans and polishes dissolve and keep in solution. A complex here has one central atom, and is given in its lowest form found, with whatever number of bound waters that has. Ions and ligands are crossed to fill series, so many of these species would really precipitate, polymerise or react further, or form too slowly to be seen, and none of that is considered.", "series": ["Binding of C₆H₅O₇³⁻, to give M(III) with 1 × citrate, at a net charge of 0", "Binding of L, with a charge of −3, to give Ti(III) with 1 × L, at a net charge of 0", "Binding of C₆H₅O₇³⁻, to give Ti(III) with n × citrate, at a net charge of +3 − 3n"], "method": {"solvent": "There are two models of the water, both inside a continuum. The fuller one gives each solute 12 explicit outer waters, beyond any that are bound to its centre. The other has no outer waters. The continuum has no hydrogen bonds, and hydrates small or highly charged ions too weakly, so without outer waters a reaction that neutralises charge is often too favourable by many powers of ten.", "structures": "The learned potential OrbMol-v2, with a cheap continuum and corrections from DFT, searched the number of bound waters, the donors, the protons' places, the shape and the conformation. The lowest forms were then relaxed in B3LYP-D4 by PySCF, in C-PCM water with SMD's radii, with def2-SVP on H to F, def2-TZVP on heavier atoms (less the main groups' f functions), and diffuse functions on N, chalcogens and halogens. They were ranked by their free energy in ωB97M-V, the main method, less 8 kJ/mol for each bound water, which is our estimate of its gain from outer waters. The lowest was given outer waters, as were any close second and any likely form with one or two more bound waters, which may last only among outer ones. The lowest of those was then taken, by that method and the potential's vibrations, or by DFT's own where those were in doubt. It's used in every method. The model with no outer waters uses the form from which that cluster was begun, which needn't be its own lowest. Except under its clusters, a species is described below as it is with no outer waters.", "outer_waters": "The learned potential searched about 250 arrangements of the outer waters on that form, and B3LYP-D4 relaxed the whole of the likeliest cluster in which the solute keeps its protons and ligands. Its vibrations are from one-sided differences of DFT's forces, less the potential's estimate of their anharmonic error. A solute X has the chemical potential of X(H₂O)₁₂, less that of (H₂O)₁₂ at a twelfth of the liquid's concentration. One minimum so stands for the liquid's many arrangements. Bound waters may come off as it relaxes, which leaves more than 12 outer ones, and those further ones are subtracted at water's own chemical potential. The solute's conformation isn't searched again among the waters, so it may keep an inner hydrogen bond that they would really open. A free ligand, or an ion with only water's ligands, usually has the mean of two or three independent searches. Any CCSD(T) value with outer waters is ωB97M-V's, plus what CCSD(T) changes in the reaction without them, in which each proton is for this counted as H₃O⁺ less H₂O. There is none if a species has another form among the waters.", "free_energies": "All methods share the terms for nuclear motion: a rigid rotor with B3LYP-D4's unscaled harmonic vibrations, from differences of its forces, with Grimme's free-rotor entropy for modes under about 100 cm⁻¹. Small imaginary wavenumbers, which waters' nearly free turns often give, count as real. The terms include the spin's multiplicity and the symmetry number, which for a complex and its clusters is that of its donors on the nearest ideal polyhedron, halved if it's chiral and its ligand isn't. A linear complex has the whole molecule's, if that is larger. Other forms, conformers and orbital degeneracy aren't counted. Solutes are at 1 mol/L, and water is the pure liquid.", "stand_ins": "So it searched again, with a closed-shell element standing in for the centre, for the outer waters of [Ti(H₂O)₆]³⁺, and for the outer waters of [Ti(C₆H₆O₇)(OH)(H₂O)₂]. DFT relaxed both results with the real element, and the second was taken if it was clearly lower or a new form.", "energies": "Final energies are single points by PySCF, in the def2-TZVPD basis with density fitting, in SMD's continuum of water at 25 °C, with SMD18's radii for Br and I and at least 2 Å for each metal. Elements past Kr have def2's scalar-relativistic core potentials, and there is no other relativity, no spin–orbit coupling and no counterpoise correction. The second continuum is C-PCM, with 1.2 times the van der Waals radii (1.32 Å for H, and at least 2.4 Å for metals) and no surface tensions. The values in a vacuum are on the same structures. There most ions with two or more negative charges don't bind their last electrons, which only the basis holds in. Open shells are unrestricted. Several fillings of the centre's open shell were tried where its levels lie close.", "water": "With outer waters, a water molecule's chemical potential is the step from (H₂O)₁₂ to (H₂O)₁₃, by the means of about 16 searches of each. Without them, it's that of one molecule in the continuum, at 55.34 mol/L.", "properties": "Charges, spins and Wiberg's bond orders are of ωB97M-V's orbitals in SMD, in intrinsic atomic orbitals that are built on the free atoms' Hartree–Fock orbitals. The frontier levels are that calculation's too, where the lowest empty one is often a diffuse state, and the dipole is about the centre of mass.", "tests": "Of 464 species that were searched again with twice the starts, 13 came out over 14 kJ/mol lower with outer waters, which is 2.5 powers of ten in a constant, and 13 as much higher. The largest fall was 25 kJ/mol. Of 925 searches of outer waters on ions that had several, 1 ended over 25 kJ/mol above their middle one, or the lower of two. Such a stray is left out, but wouldn't be noticed in a complex with a ligand, which nearly always has only one. In 189 reactions with no outer waters, ωB97M-V/def2-QZVPPD was 2.9 kJ/mol from the main method on average (4.2% of their free energies' mean size). In 189 reactions with no outer waters, ωB97M-V by Psi4 was 0.9 kJ/mol from the main method on average (1.3% of their free energies' mean size).", "runs": "The runs below include those on rival forms, whose warnings needn't apply to the forms that are used."}, "results": [{"model": "with 12 outer waters", "equation": "[Ti(H₂O)₆]³⁺ + C₆H₅O₇³⁻ ⇌ [Ti(C₆H₆O₇)(OH)(H₂O)₂] + 3 H₂O", "known_error": "Against 553 binding constants that were measured, or follow from measured constants, ωB97M-V's values with 12 outer waters were 2.5 powers of ten off on average (50% of their mean size), with a mean error of +1.8. The other methods' average misses were: PBE0-D3(BJ) 3.3, r²SCAN-D4 2.9, CCSD(T) 2.5 (on 131). Between like-charged cases that differ only in the ion or the ligand, the 2741 changes were off by 67% of their measured mean size, and 92% of the 1754 of a power of ten or more had the right sign. Within one oxidation state, the 2708 changes were off by 67% of their measured mean size, and 92% of the 1736 of a power of ten or more had the right sign. The check of ωB97M-V, whose marks were 2 powers of ten, 50% and 85%, was missed. For the 80 with a ligand that we class, like this one, as binding by three or more donors, the mean error was +6.2, with a standard deviation of 4.0. For the 7 with this case's charges, the mean error was +5.8, with a standard deviation of 2.9. For the 14 with this ligand, the mean error was +4.2, with a standard deviation of 1.5. Too few have this ion to give an error for those.", "scatter": "Independent searches of one solute's outer waters scatter by about 6 kJ/mol, which here is a standard deviation of about 1.4 in the value.", "log₁₀ K of binding": {"ωB97M-V": 15.0, "PBE0-D3(BJ)": 17.9, "r²SCAN-D4": 18.1}, "agreement": "The 3 methods agree in sign, and span 3.1, or 21% of ωB97M-V's value. They share the structures and the model of the water, whose errors aren't in that spread."}, {"model": "with no outer waters", "equation": "[Ti(H₂O)₆]³⁺ + C₆H₅O₇³⁻ ⇌ [Ti(C₆H₆O₇)(OH)(H₂O)₂] + 3 H₂O", "known_error": "Against 553 binding constants that were measured, or follow from measured constants, ωB97M-V's values with no outer waters were 9.3 powers of ten off on average (185% of their mean size), with a mean error of +9.3. The other methods' average misses were: PBE0-D3(BJ) 10.0, r²SCAN-D4 10.1, LC-ωPBE-D3(BJ) 10.4, CCSD(T) 9.1 (on 188). Between like-charged cases that differ only in the ion or the ligand, the 2741 changes were off by 121% of their measured mean size, and 93% of the 1754 of a power of ten or more had the right sign. Within one oxidation state, the 2708 changes were off by 120% of their measured mean size, and 93% of the 1736 of a power of ten or more had the right sign. The check of ωB97M-V, whose marks were 2 powers of ten, 50% and 85%, was missed. For the 80 with a ligand that we class, like this one, as binding by three or more donors, the mean error was +16.8, with a standard deviation of 9.9. For the 7 with this case's charges, the mean error was +27.5, with a standard deviation of 6.1. For the 14 with this ligand, the mean error was +14.1, with a standard deviation of 5.5. Too few have this ion to give an error for those.", "log₁₀ K of binding": {"ωB97M-V": 33.8, "PBE0-D3(BJ)": 35.2, "r²SCAN-D4": 35.7, "LC-ωPBE-D3(BJ)": 34.9}, "agreement": "The 4 methods agree in sign, and span 1.9, or 6% of ωB97M-V's value. They share the structures and the model of the water, whose errors aren't in that spread.", "in_another_continuum": {"ωB97M-V in C-PCM": 53.6}}], "free_energy's_parts_kJ_per_mol": {"ωB97M-V energy in a vacuum": -3407.2, "ωB97M-V SMD solvation": 3246.1, "B3LYP-D4 nuclear motion, with spin and symmetry": -32.0, "total with no outer waters": -193.1, "ωB97M-V change to the model with outer waters": 107.2, "total with 12 outer waters": -85.9}, "species": [{"species": "[Ti(H₂O)₆]³⁺", "spin": "doublet", "spins_tried": ["doublet"], "ωB97M-V_⟨S²⟩": 0.751, "coordination_number": 6, "shape": "octahedral", "bonds_to_the_centre": [{"donor": "H₂O", "B3LYP-D4_lengths_Å": [2.049, 2.05, 2.05, 2.051, 2.058, 2.061], "ωB97M-V_bond_orders": [0.42, 0.42, 0.42, 0.42, 0.42, 0.42]}], "ωB97M-V_charges_e": {"Ti": 1.53, "H₂O, on average": 0.25}, "ωB97M-V_spin_on_the_centre": 0.99, "most_positive_proton": {"on": "O", "ωB97M-V_charge_e": 0.458, "B3LYP-D4_bond_length_Å": 0.973}, "ωB97M-V_levels_eV": {"highest filled": -10.042, "lowest empty": -0.329}, "ωB97M-V_dipole_D": 1.3, "ωB97M-V_SMD_solvation_energy_kJ_per_mol": -1933.4, "B3LYP-D4_zero_point_energy_kJ_per_mol": 383.9, "symmetry_number": 24, "searched": {"relaxations by the learned potential": 396, "constitutions ranked by DFT": 10, "forms that DFT began to relax": 12}, "other_forms": [{"form": "[Ti(H₂O)₇]³⁺", "spin": "doublet", "shape": "capped trigonal prismatic", "donors": {"H₂O": 7}, "free_energy_above_it_with_no_outer_waters_kJ_per_mol": {"ωB97M-V": 19.2, "PBE0-D3(BJ)": 24.2, "r²SCAN-D4": 16.5, "LC-ωPBE-D3(BJ)": 26.6}}], "forms_compared_with_outer_waters": {"about": "Each is from its own search, and as DFT left it. Their free energies are by ωB97M-V and the learned potential's vibrations, and are unsure by about 10 kJ/mol. ", "forms": [{"form": "[Ti(H₂O)₆]³⁺", "spin": "doublet", "shape": "octahedral", "donors": {"H₂O": 6}, "free_energy_kJ_per_mol": 0}, {"form": "[Ti(H₂O)₇]³⁺", "spin": "doublet", "shape": "capped trigonal prismatic", "donors": {"H₂O": 7}, "free_energy_kJ_per_mol": 13}]}, "its_clusters_with_outer_waters": [{"hydrogen_bonds_given_to_the_outer_waters": 11, "hydrogen_bonds_taken_from_them": 0, "ωB97M-V_charge_on_them_e": 0.97, "B3LYP-D4_bonds_to_the_centre_Å": {"H₂O": [2.027, 2.053, 2.065, 2.067, 2.072, 2.082]}, "ωB97M-V_chemical_potential_less_that_with_no_outer_waters_kJ_per_mol": -77.7}, {"hydrogen_bonds_given_to_the_outer_waters": 12, "hydrogen_bonds_taken_from_them": 2, "ωB97M-V_charge_on_them_e": 0.96, "B3LYP-D4_bonds_to_the_centre_Å": {"H₂O": [2.046, 2.059, 2.069, 2.07, 2.08, 2.103]}, "ωB97M-V_chemical_potential_less_that_with_no_outer_waters_kJ_per_mol": -73.4}]}, {"species": "C₆H₅O₇³⁻", "spin": "singlet", "the_ligands'_movable_protons_are_on": {"alcohol O": 1}, "most_positive_proton": {"on": "O", "ωB97M-V_charge_e": 0.385, "B3LYP-D4_bond_length_Å": 0.98}, "ωB97M-V_most_negative_donor's_charge_e": -0.79, "ωB97M-V_levels_eV": {"highest filled": -9.117, "lowest empty": 1.081}, "ωB97M-V_dipole_D": 4.81, "ωB97M-V_SMD_solvation_energy_kJ_per_mol": -1658.4, "B3LYP-D4_zero_point_energy_kJ_per_mol": 300.8, "symmetry_number": 1, "searched": {"relaxations by the learned potential": 264, "constitutions ranked by DFT": 3, "forms that DFT began to relax": 4}, "its_clusters_with_outer_waters": [{"hydrogen_bonds_given_to_the_outer_waters": 0, "hydrogen_bonds_taken_from_them": 10, "ωB97M-V_charge_on_them_e": -0.82, "ωB97M-V_chemical_potential_less_that_with_no_outer_waters_kJ_per_mol": -39.9}, {"hydrogen_bonds_given_to_the_outer_waters": 0, "hydrogen_bonds_taken_from_them": 12, "ωB97M-V_charge_on_them_e": -0.9, "ωB97M-V_chemical_potential_less_that_with_no_outer_waters_kJ_per_mol": -43.4}, {"hydrogen_bonds_given_to_the_outer_waters": 0, "hydrogen_bonds_taken_from_them": 12, "ωB97M-V_charge_on_them_e": -0.86, "ωB97M-V_chemical_potential_less_that_with_no_outer_waters_kJ_per_mol": -43.7}]}, {"species": "[Ti(C₆H₆O₇)(OH)(H₂O)₂]", "spin": "doublet", "spins_tried": ["doublet"], "ωB97M-V_⟨S²⟩": 0.752, "coordination_number": 6, "shape": "distorted octahedral", "opposite_each_other": ["H₂O and carboxyl O (like atom 2) of C₆H₆O₇", "H₂O and carboxyl O (like atom 4) of C₆H₆O₇", "OH and alcohol OH of C₆H₆O₇"], "bonds_to_the_centre": [{"donor": "carboxyl O (like atom 4) of C₆H₆O₇", "B3LYP-D4_lengths_Å": [2.021], "ωB97M-V_bond_orders": [0.47]}, {"donor": "carboxyl O (like atom 2) of C₆H₆O₇", "B3LYP-D4_lengths_Å": [2.075], "ωB97M-V_bond_orders": [0.41]}, {"donor": "alcohol OH of C₆H₆O₇", "B3LYP-D4_lengths_Å": [2.225], "ωB97M-V_bond_orders": [0.24]}, {"donor": "OH", "B3LYP-D4_lengths_Å": [1.844], "ωB97M-V_bond_orders": [0.96]}, {"donor": "H₂O", "B3LYP-D4_lengths_Å": [2.125, 2.146], "ωB97M-V_bond_orders": [0.33, 0.3]}], "ωB97M-V_charges_e": {"Ti": 1.35, "C₆H₆O₇": -1.3, "OH": -0.42, "H₂O, on average": 0.18}, "ωB97M-V_spin_on_the_centre": 0.98, "the_ligands'_movable_protons_are_on": {"alcohol O, bound to the centre": 1, "carboxyl O (like atom 4)": 1}, "most_positive_proton": {"on": "O", "ωB97M-V_charge_e": 0.441, "B3LYP-D4_bond_length_Å": 0.971}, "ωB97M-V_levels_eV": {"highest filled": -8.02, "lowest empty": 0.546}, "ωB97M-V_dipole_D": 20.83, "ωB97M-V_SMD_solvation_energy_kJ_per_mol": -253.4, "B3LYP-D4_zero_point_energy_kJ_per_mol": 503.0, "symmetry_number": 0.5, "searched": {"relaxations by the learned potential": 308, "constitutions ranked by DFT": 32, "forms that DFT began to relax": 9}, "other_forms": [{"form": "[Ti(C₆H₅O₇)(H₂O)₃]", "spin": "doublet", "shape": "octahedral", "donors": {"alcohol O of C₆H₅O₇": 1, "carboxyl O (like atom 4) of C₆H₅O₇": 1, "carboxyl O (like atom 2) of C₆H₅O₇": 1, "H₂O": 3}, "the_ligands'_movable_protons_are_on": {"carboxyl O (like atom 4)": 1}, "free_energy_above_it_with_no_outer_waters_kJ_per_mol": {"ωB97M-V": 0.1, "PBE0-D3(BJ)": -5.6, "r²SCAN-D4": -2.0, "LC-ωPBE-D3(BJ)": -4.2}}, {"form": "[Ti(C₆H₅O₇)(H₂O)₄]", "spin": "doublet", "shape": "pentagonal bipyramidal", "donors": {"alcohol O of C₆H₅O₇": 1, "carboxyl O (like atom 4) of C₆H₅O₇": 1, "carboxyl O (like atom 2) of C₆H₅O₇": 1, "H₂O": 4}, "the_ligands'_movable_protons_are_on": {"carboxyl O (like atom 4)": 1}, "free_energy_above_it_with_no_outer_waters_kJ_per_mol": {"ωB97M-V": 17.7, "PBE0-D3(BJ)": 19.7, "r²SCAN-D4": 14.8, "LC-ωPBE-D3(BJ)": 21.4}}], "B3LYP-D4_harmonic_wavenumbers_cm⁻¹": "44 52 54 67 68 82 105 120 129 137 152 162 165 191 196 205 232 252 275 280 293 300 309 318 341 377 387 393 397 454 505 534 542 553 577 600 622 651 670 719 736 823 825 846 883 906 940 964 1071 1086 1168 1177 1210 1280 1285 1317 1373 1381 1395 1403 1416 1434 1580 1582 1619 1662 1723 3058 3063 3131 3157 3462 3680 3745 3746 3820 3824 3824", "B3LYP-D4_atoms_Å": "Ti 0.000 0.000 0.000; O -1.687 1.015 1.036; C -1.516 2.445 0.929; C -0.496 2.882 1.988; C 0.877 2.211 1.979; O 1.020 1.090 1.362; O 1.797 2.748 2.615; C -2.849 3.158 1.180; C -3.949 2.704 0.256; O -4.870 3.627 0.024; O -4.009 1.574 -0.212; C -0.967 2.740 -0.499; O -1.110 3.861 -1.000; O -0.368 1.751 -1.051; H -0.349 3.969 1.918; H -0.931 2.683 2.982; H -2.718 4.244 1.109; H -3.187 2.934 2.206; O 1.338 -0.665 -1.081; O -1.642 -0.981 -0.972; O -0.128 -1.524 1.476; H -2.534 0.798 0.580; H -5.582 3.258 -0.535; H 1.387 -0.781 -2.041; H -1.647 -1.947 -1.070; H -1.982 -0.617 -1.805; H -0.895 -2.116 1.543; H 0.172 -1.353 2.383", "forms_compared_with_outer_waters": {"about": "Each is from its own search, and as DFT left it. Their free energies are by ωB97M-V and the learned potential's vibrations, and are unsure by about 10 kJ/mol. ", "forms": [{"form": "[Ti(C₆H₆O₇)(OH)(H₂O)₂]", "spin": "doublet", "shape": "octahedral", "donors": {"alcohol OH of C₆H₆O₇": 1, "carboxyl O (like atom 4) of C₆H₆O₇": 1, "carboxyl O (like atom 2) of C₆H₆O₇": 1, "OH": 1, "H₂O": 2}, "the_ligands'_movable_protons_are_on": {"alcohol O, bound to the centre": 1, "carboxyl O (like atom 4)": 1}, "free_energy_kJ_per_mol": 0}, {"form": "[Ti(C₆H₅O₇)(H₂O)₄]", "spin": "doublet", "shape": "pentagonal bipyramidal", "donors": {"alcohol O of C₆H₅O₇": 1, "carboxyl O (like atom 4) of C₆H₅O₇": 1, "carboxyl O (like atom 2) of C₆H₅O₇": 1, "H₂O": 4}, "the_ligands'_movable_protons_are_on": {"carboxyl O (like atom 4)": 1}, "free_energy_kJ_per_mol": 6}, {"form": "[Ti(C₆H₅O₇)(H₂O)₃]", "spin": "doublet", "shape": "octahedral", "donors": {"alcohol O of C₆H₅O₇": 1, "carboxyl O (like atom 4) of C₆H₅O₇": 1, "carboxyl O (like atom 2) of C₆H₅O₇": 1, "H₂O": 3}, "the_ligands'_movable_protons_are_on": {"carboxyl O (like atom 4)": 1}, "free_energy_kJ_per_mol": 7}]}, "its_clusters_with_outer_waters": [{"hydrogen_bonds_given_to_the_outer_waters": 5, "hydrogen_bonds_taken_from_them": 7, "ωB97M-V_charge_on_them_e": 0.06, "B3LYP-D4_bonds_to_the_centre_Å": {"carboxyl O (like atom 4) of C₆H₆O₇": [2.03], "carboxyl O (like atom 2) of C₆H₆O₇": [2.103], "alcohol OH of C₆H₆O₇": [2.255], "OH": [1.864], "H₂O": [2.084, 2.086]}, "ωB97M-V_chemical_potential_less_that_with_no_outer_waters_kJ_per_mol": -37.8}], "the_first_cluster's_B3LYP-D4_atoms_Å": "Ti 0.000 0.000 0.000; O -1.842 0.974 0.862; C -1.641 2.402 0.953; C -0.813 2.696 2.209; C 0.533 1.993 2.327; O 0.772 0.969 1.608; O 1.359 2.424 3.163; C -3.001 3.108 1.044; C -3.866 2.814 -0.158; O -4.569 3.810 -0.609; O -3.885 1.682 -0.661; C -0.868 2.833 -0.327; O -0.954 4.001 -0.731; O -0.180 1.903 -0.875; H -0.649 3.780 2.287; H -1.404 2.400 3.091; H -2.862 4.188 1.162; H -3.531 2.732 1.934; O 1.609 -0.536 -0.775; O -1.322 -0.859 -1.365; O -0.444 -1.601 1.258; H -2.610 0.847 0.248; H -5.099 3.562 -1.465; H 1.730 -1.061 -1.579; H -1.839 -1.640 -1.039; H -1.893 -0.354 -2.001; H -1.082 -2.285 0.956; H 0.255 -2.005 1.851; O 0.857 4.579 4.804; H 1.003 3.800 4.216; H 0.402 4.217 5.579; O 3.799 1.168 2.830; H 4.139 0.938 3.708; H 2.926 1.603 2.998; O -0.355 1.665 -3.667; H -0.105 1.758 -2.723; H -1.241 1.252 -3.609; O -1.364 4.251 -3.522; H -1.263 4.298 -2.547; H -0.959 3.377 -3.731; O -5.766 3.272 -2.793; H -6.530 3.849 -2.947; H -5.089 3.530 -3.481; O -2.500 -2.854 -0.013; H -2.723 -3.751 -0.303; H -3.319 -2.469 0.401; O -4.556 -1.584 1.192; H -4.870 -0.872 0.614; H -4.055 -1.122 1.910; O 3.403 -1.133 1.309; H 2.837 -0.884 0.542; H 3.539 -0.299 1.818; O -2.884 0.605 -3.010; H -3.396 1.091 -2.329; H -3.537 0.140 -3.554; O -2.988 -0.303 3.075; H -2.474 0.180 2.393; H -2.370 -0.961 3.426; O -3.853 3.910 -4.563; H -2.968 4.070 -4.139; H -4.048 4.721 -5.056; O 1.548 -2.463 2.761; H 2.292 -2.028 2.259; H 1.727 -3.414 2.715"}], "run_times": ["a search by a learned potential (OrbMol-v2, with a cheap continuum), with single points by B3LYP-D4 in C-PCM water in PySCF, 3 runs (3 to 22 atoms): 18 to 247 s each on 8 vCPUs (AMD EPYC).", "relaxation of the likeliest forms by B3LYP-D4 in C-PCM water, in PySCF, 3 runs (18 to 22 atoms): 375 to 1,148 s each on 8 vCPUs (AMD EPYC, Intel Xeon).", "a search by a learned potential (OrbMol-v2, with a cheap continuum), with single points and forces by B3LYP-D4 in C-PCM water in PySCF (22 atoms): 231 s on 8 vCPUs (AMD EPYC).", "relaxation of the likeliest forms by B3LYP-D4 in C-PCM water, in PySCF (3 atoms): 17 s on 4 vCPUs (AMD EPYC).", "vibrations by B3LYP-D4 in C-PCM water, in PySCF (3 atoms): 5 s on 4 vCPUs (AMD EPYC).", "def2-TZVPD single points in PySCF, in four functionals in SMD water, and in ωB97M-V also in C-PCM and a vacuum, 9 runs (3 to 22 atoms): 11 to 808 s each on 4 vCPUs (AMD EPYC, Intel Xeon).", "vibrations by B3LYP-D4 in C-PCM water, in PySCF, 3 runs (18 to 22 atoms): 273 to 582 s each on 16 vCPUs (AMD EPYC).", "a search of outer waters by a learned potential (OrbMol-v2, with a cheap continuum), 10 runs (54 to 67 atoms): 1,003 to 2,004 s each on 32 vCPUs (AMD EPYC, Intel Xeon).", "relaxation with outer waters by B3LYP-D4 in C-PCM water, in PySCF, 11 runs (54 to 58 atoms): 632 to 2,531 s each on 16 vCPUs (AMD EPYC, Intel Xeon).", "a search of outer waters by a learned potential (OrbMol-v2, with a cheap continuum), with a closed-shell stand-in for the centre, 7 runs (55 to 67 atoms): 1,305 to 3,642 s each on 32 vCPUs (AMD EPYC, Intel Xeon).", "def2-TZVPD single points in PySCF, in three functionals in SMD water, 2 runs (55 atoms): 1,818 to 2,302 s each on 16 vCPUs (AMD EPYC, Intel Xeon).", "def2-TZVPD single points in PySCF, in three functionals in SMD water, 5 runs (54 to 58 atoms): 712 to 1,071 s each on 32 vCPUs (AMD EPYC, Intel Xeon).", "vibrations with outer waters by B3LYP-D4 in C-PCM water, in PySCF, 18 runs (54 to 64 atoms): 1,719 to 6,553 s each on 32 vCPUs (AMD EPYC, Intel Xeon).", "a search by a learned potential (OrbMol-v2, with a cheap continuum), with single points by B3LYP-D4 in C-PCM water in PySCF (18 atoms): 146 s on 16 vCPUs (Intel Xeon).", "a search by a learned potential (OrbMol-v2, with a cheap continuum), with single points and forces by B3LYP-D4 in C-PCM water in PySCF (37 atoms): 3,103 s on 16 vCPUs (AMD EPYC).", "relaxation of the likeliest forms by B3LYP-D4 in C-PCM water, in PySCF (34 atoms): 4,252 s on 16 vCPUs (AMD EPYC).", "def2-TZVPD single points in PySCF, in four functionals in SMD water, and in ωB97M-V also in C-PCM and a vacuum, 3 runs (28 to 31 atoms): 1,645 to 2,167 s each on 8 vCPUs (AMD EPYC, Intel Xeon).", "def2-TZVPD single points in PySCF, in four functionals in SMD water, and in ωB97M-V also in C-PCM and a vacuum (34 atoms): 2,035 s on 16 vCPUs (Intel Xeon).", "vibrations by B3LYP-D4 in C-PCM water, in PySCF, 3 runs (28 to 31 atoms): 1,375 to 2,582 s each on 32 vCPUs (AMD EPYC, Intel Xeon).", "relaxation with outer waters by B3LYP-D4 in C-PCM water, in PySCF, 6 runs (64 to 67 atoms): 3,808 to 6,502 s each on 32 vCPUs (AMD EPYC, Intel Xeon).", "def2-TZVPD single points in PySCF, in three functionals in SMD water, 3 runs (64 to 67 atoms): 1,402 to 2,106 s each on 60 vCPUs (AMD EPYC, Intel Xeon)."]}